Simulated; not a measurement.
{"formula": "Cr3CAs", "space_group": "Cmcm", "property": "relaxed structure and formation energy", "method": {"name": "r²SCAN", "program": "dft", "known_error": "On magnetic metals in our tests, it missed measured formation enthalpies by 0.08 eV per atom and volumes by 2% on average. Its competing phases and elements may have used one too. Put on one zero, their energies agreed within 0.13 meV per atom in nine of ten, but about one magnetic run in fifty ended in another state."}, "notes": ["A learned potential took the relaxation's first steps, and DFT finished it. No distortion of lower symmetry was looked for, except any that an order of spins or orbitals brings, so the crystal may be unstable against one.", "The hull is built from a list of measured and predicted phases of these elements, in the same method. Most of those were relaxed by a learned potential and then loosely by DFT, which in a few left the potential's cell as it was.", "In our tests the cohesive energies of 22 transition metals missed by 0.4 eV per atom on average, and a compound carries its elements' errors in proportion.", "The states at the Fermi level are averaged over about 0.1 eV.", "A label such as Cr1 counts that element's sites, in the structure's order.", "Our list of phases has no other structure of this formula, so none was compared.", "r²SCAN puts the magnetic metals Cr, Fe and Co too low in energy beside many of their compounds, so one that has been made can seem unstable, most of all where that element is among its competing phases. In our tests, the formation energies of CoSb, Co₂P, Zr₂Co, HfCo₂, FeGe, FeSi and Cr₃Si lay about 0.1 to 0.2 eV per atom above measured ones, but those of Pt's alloys with Cr or Fe (CrPt₃, FePt, FePt₃ and Fe₃Pt) lay about as far below.", "r²SCAN can give a metal moments that are too large, or that the real one lacks, and can choose the wrong order.", "r²SCAN's large moments on Cr made several metals' volumes over 5% too large in our tests."], "caution": "Some of these results are doubtful; see the notes after them.", "values": {"formation_energy_eV_per_atom": -0.107, "energy_above_hull_meV_per_atom": 57, "cohesive_energy_eV_per_atom": 4.3, "band_gap_eV": 0.0, "states_at_fermi_level_per_eV_per_atom": 0.31, "unenhanced_sommerfeld_coefficient_mJ_per_K2_per_mol_of_atoms": 0.72, "density_g_per_cm3": 6.41, "volume_Å3_per_atom": 12.58, "magnetic_order": "ferrimagnetic", "kind_of_order_is_decided_in_this_method": true, "net_moment_μB_per_formula_unit": 2.98, "dimensions_of_bonding": 3, "is_polar": false, "nearest_neighbours_Å": {"Cr–C": 1.97, "Cr–As": 2.5}, "neighbours": {"Cr1": "2 C at 1.97 Å (144° apart), 2 As at 2.50 Å and 8 Cr (4 at 2.83 and 4 at 2.91 Å) [1 more As at 3.30 Å]", "Cr2": "2 C at 2.09 Å (101° apart), 3 As (2 at 2.58 and 1 at 2.66 Å) and 6 Cr at 2.66 to 2.91 Å", "C": "6 Cr (2 at 1.97 and 4 at 2.09 Å)", "As": "8 Cr (2 at 2.50, 4 at 2.58 and 2 at 2.66 Å)"}, "lowest_mixture_of_other_formulas": [{"formula": "Cr3C2", "space_group": "Pnma", "share_of_atoms": 0.5, "formation_energy_eV_per_atom": -0.004, "structure_is_from": "the Materials Project"}, {"formula": "CrAs", "space_group": "P6_3/mmc", "share_of_atoms": 0.4, "formation_energy_eV_per_atom": -0.404, "structure_is_from": "the Materials Project"}, {"formula": "Cr", "share_of_atoms": 0.1}], "energy_above_that_mixture_meV_per_atom": 57}, "structure": {"cell": {"a": 3.228, "b": 10.407, "c": 7.49}, "sites": [["Cr", "4c", 0, 0.0579, 0.25], ["Cr", "8f", 0, 0.3804, 0.0621], ["C", "4a", 0, 0, 0], ["As", "4c", 0, 0.7413, 0.25]], "relaxed_in": "r²SCAN", "before_relaxation": {"source": "a calculated one from the Materials Project", "space_group": "Cmcm", "cell": {"a": 2.978, "b": 10.251, "c": 7.466}, "sites": [["Cr", "4c", 0, 0.039, 0.25], ["Cr", "8f", 0, 0.377, 0.0519], ["C", "4a", 0, 0, 0], ["As", "4c", 0, 0.7377, 0.25]]}}, "notes_on_the_results": {"notes": ["Through its 2 C and 2 As, Cr1 shares edges with 6 Cr, and corners with 12 Cr (Cr–C/As–Cr 80 to 180°). Through its 2 C and 3 As, Cr2 shares edges with 9 Cr, and corners with 13 Cr (Cr–C/As–Cr 88 to 180°).", "The formation energy is relative to antiferromagnetic bcc Cr, graphite and black As (not its usual form).", "In its magnetic order, a distortion shifts atoms by up to 0.03 Å, which is averaged out in the structure that is given."]}, "run_times": {"relaxation_and_ground_state": ["r²SCAN single point, 19 runs (10 atoms): from 11 s (400 k-points, spin-polarised, light settings) to 40 s (432 k-points, spin-polarised, light settings) on 4 vCPUs (AMD EPYC), summing to 7.5 min.", "r²SCAN single point, 38 runs (spin-polarised): from 7 s (10 atoms, 480 k-points, light settings) to 30 s (20 atoms, 240 k-points, light settings) on 16 vCPUs (AMD EPYC), summing to 9.4 min.", "r²SCAN relaxation, 12 runs (spin-polarised): from 14 s (10 atoms, 324 k-points, 4 steps) to 57 s (20 atoms, 168 k-points, 7 steps) on 16 vCPUs (AMD EPYC), summing to 6.0 min.", "r²SCAN single point with band energies, 3 runs (10 atoms, 750 k-points, spin-polarised): from 24 s (bands at 16 k-points) to 40 s (bands at 301 k-points) on 16 vCPUs (AMD EPYC), summing to 93 s.", "Together these used 5.0 vCPU-hours."]}}